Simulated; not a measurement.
{"formula": "Ag2Te2O7", "space_group": "Imma", "property": "quasiparticle band gap", "method": {"name": "G₀W₀ from HSE06 with the DFT code's correction for the incomplete basis, without phonons or spin–orbit coupling", "program": "The DFT code, with the basis correction from", "known_error": "In our tests on 27 compounds of Ag, G₀W₀ from HSE06 with the basis correction and the self-energy's diagonal alone missed 14 measured band gaps by 0.3 eV on average (by 11% in the median) and by 0.8 at worst, and was too wide in 13 and too narrow in 1. It lay from 0.01 eV above to 1.25 eV above the 13 measured optical gaps, which excitons can lower, and differed from them by 20% in the median. Spin–orbit coupling was included in 1 of those tests."}, "notes": ["Spin–orbit coupling on Te can narrow the gap by tenths of an eV or more where its p or d states form a band edge, above all a degenerate one.", "Coordinates of k are in the reciprocal axes of the conventional cell.", "The remaining notes are on the crystal's structure and ground state.", "r²SCAN puts Cu's and Ag's filled d levels too high, so such a compound's gap is typically 0.8 to 1.5 eV too narrow, and can close."], "caution": "Some of these results are doubtful; see the notes after them.", "structure": {"cell": {"a": 7.299, "b": 10.229, "c": 7.578}, "sites": [["Ag", "4a", 0, 0, 0], ["Ag", "4c", 0.25, 0.25, 0.25], ["Te", "4b", 0, 0, 0.5], ["Te", "4d", 0.25, 0.25, 0.75], ["O", "4e", 0, 0.25, 0.8394], ["O", "8h", 0, 0.0837, 0.2826], ["O", "16j", 0.2023, 0.1205, 0.5731]], "relaxed_in": "r²SCAN", "starting_structure": "a calculated one from the Materials Project"}, "values": {"band_gap_eV": 1.41, "gap_type": "indirect, but nearly direct", "valence_top_at": "near k = (0.57, 0, 0)", "conduction_bottom_at": "Γ", "least_direct_gap_eV": 1.46, "least_direct_gap_at": "Γ", "numerical_error_eV": 0.26, "quasiparticle_weight_at_valence_top": 0.73, "quasiparticle_weight_at_conduction_bottom": 0.8, "gap_between_the_same_states_in_HSE06_eV": 0.68, "gap_between_the_same_states_with_bare_exchange_eV": 7.8, "band_gap_with_spin_orbit_eV": null}, "ground_state": {"method": "r²SCAN", "program": "dft", "energy_above_hull_meV_per_atom": 0, "band_gap_eV": 0.0, "band_gap_with_spin_orbit_eV": 0.0, "magnetic_order": "none"}, "notes_on_the_results": {"notes": ["Other k-points, in another valley or along a flat band, lie so near an edge in energy that whether the gap is direct is too close to tell. Taken at face value, the valence band is 0.05 eV lower at Γ than at a point near k = (0.57, 0, 0).", "On 16 k-points, with the screening and the empty bands cut off at 100 eV, G₀W₀'s gap is an unconverged 1.23 eV between the final edge states. Extrapolating the mesh, from 8 and 16 points, changes that by −0.03 eV. The DFT code's own correction for the incomplete basis, taken from two further runs on that finer mesh, one without it and one with it and with the program's own choice of bands and screening cutoff, changes it by +0.22 eV. An edge lies between the mesh's points, where the correction is interpolated. The numerical error is about ±0.26 eV, mostly from the basis. The basis's share of that error isn't measured for this crystal, but is taken as 40% of the correction, and at least 0.25 eV.", "The compact d levels of Ag converge very slowly with the basis in GW, so where they form a band edge, the gap rests on the DFT code's correction for that basis, and may be off by a few tenths of an eV.", "The gap with spin–orbit coupling isn't given. The coupling's effect is taken from r²SCAN's band edges, and without a hybrid the crystal has hardly any gap.", "As is usual, this G₀W₀ takes only the self-energy's diagonal, and linearises the quasiparticle equation. The weights Z are from the runs without the basis correction.", "The DFT code gives the quasiparticle levels and their correction for the basis, and our own scripts extrapolate them in k-points and interpolate them onto a denser mesh of k-points."]}, "run_times": {"this_property": ["G₀W₀@HSE06 quasiparticle energies with their ground state (22 atoms, 2×2×2 k-mesh, 754 bands, 100 eV screening cutoff): 80 s on 4 vCPUs (AMD EPYC).", "G₀W₀@HSE06 quasiparticle energies with their ground state (22 atoms, 16 k-points, 754 bands, 100 eV screening cutoff): 34 s on 16 vCPUs (AMD EPYC).", "r²SCAN single point with band energies (22 atoms, 192 k-points, bands at 3 k-points): 9 s on 16 vCPUs (AMD EPYC).", "G₀W₀@HSE06 quasiparticle energies without the basis correction, with their ground state (22 atoms, 16 k-points, 754 bands, 100 eV screening cutoff): 6.7 min on 4 vCPUs (Intel Xeon).", "G₀W₀@HSE06 quasiparticle energies with the basis correction, with their ground state (22 atoms, 16 k-points, 501 bands, 101 eV screening cutoff): 5.0 min on 4 vCPUs (Intel Xeon).", "Together these used 63 vCPU-minutes."]}}